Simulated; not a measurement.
{"material": "amorphous Be₀.₅Hf₀.₅O₀.₉₁N₀.₃₉ on GaN", "family": "amorphous insulators on GaN and silicon carbide", "design": {"channel": "GaN", "host": "Be", "guest": "Hf", "share": 0.5, "nitrogen": 0.3}, "what": "one periodic stack of amorphous Be₀.₅Hf₀.₅O₀.₉₁N₀.₃₉ and GaN(0001), with two interfaces", "formula": "Be28Ga120Hf28H18N144O57", "method": "Quenched from the melt with the learned potential PET-MAD, and partly relaxed in r²SCAN with the channel's inner planes held. The barriers use this stack's line-up, HSE06 edges for the channel, and dielectric-dependent PBE0 edges for the vibrating glass. The channel is two mirrored halves, whose backs are capped with hydrogen and face each other across a gap.", "check_against_measurements": {"summary": "Barriers for holes were compared with 18 photoemission values from three groups, mostly of simple oxides on GaN. A change of insulator within one group's values was 0.63 eV off, against 1.03 eV for predicting no change, but among the metal oxides alone it was hardly better than predicting no change. Barriers for electrons failed the same check (1.6 eV off, no better than no change), and oxynitrides, the interface's own dipole and the other properties are unchecked.", "properties": {"barrier for holes": {"bar": "missed, with an error in a change of 0.63 eV, where 0.5 was allowed and predicting no change gives 1.03", "least_change_taken_as_resolved": "0.65 eV"}}, "failed": {"barrier for electrons": "an error in a change of 1.63 eV, against a bar of 0.50 and 1.60 for predicting no change"}}, "known_limit": "Against 12 measured cases on GaN and SiC, ten of this method's conduction edges were within about 0.8 eV, as often high as low. MgO's was about 3 eV too low, and that of an oxide of Al and Ti 1.5 eV too high. So a change in the barrier for electrons between insulators was no better than predicting none.", "caveats": ["By our own rule, a cell is partly crystallised if its cations' strongest Bragg peak is over half a perfect crystal's. Glassy ones have 0.15 to 0.4 of it, and some lie between.", "The hybrid's gaps of these glasses can miss those of real films by about 2 eV either way. Silica's is 9.9 eV against a measured 8.9 (Afanas'ev and Stesmans, 2000), and MgO's barriers on GaN are 2.3 eV for holes and 0.1 for electrons, against a measured 1.2 and 2.8 (Supardan and colleagues, 2019)."], "against_photoemission": "This very pair wasn't compared. In the check's HfO₂ on GaN, the barrier for holes is 0.31 eV above the median of 2 series of measurements (whose values span 1.3 eV). Nitrogen moves the valence edge, and this design may miss by another amount.", "quench_ps": 14.4, "partly_crystallised": false, "strongest_bragg_peak_of_the_cations": 0.188, "barriers_ev": {"electrons": 1.53, "holes": 0.1}, "r2scan_gap_at_one_k_point_ev": 1.822, "largest_force_left_ev_angstrom": 0.118, "structure_from_learned_potential": {"lattice_angstrom": [[9.567, 5.524, 0.0], [-9.567, 5.524, 0.0], [0.0, 0.0, 44.672]], "sites_fractional": [["Ga", 0.0004, 0.4997, 0.6288], ["Ga", 0.1671, 0.8328, 0.6287], ["Ga", 0.0022, 0.0008, 0.6273], ["Ga", 0.1579, 0.3323, 0.6262], ["Ga", 0.3296, 0.6653, 0.6286], ["Ga", 0.3303, 0.1682, 0.628], ["Ga", 0.4979, 0.4989, 0.6288], ["Ga", 0.66, 0.8296, 0.6254], ["Ga", 0.4968, 0.0004, 0.6276], ["Ga", 0.6649, 0.3356, 0.6288], ["Ga", 0.8304, 0.667, 0.6288], ["Ga", 0.831, 0.1622, 0.6291], ["N", 0.1653, 0.6662, 0.6135], ["N", 0.3314, 0.0004, 0.613], ["N", 0.1642, 0.1687, 0.6128], ["N", 0.3305, 0.498, 0.6141], ["N", 0.495, 0.8334, 0.613], ["N", 0.4988, 0.3347, 0.614], ["N", 0.6646, 0.6646, 0.6135], ["N", 0.8321, 0.9966, 0.6139], ["N", 0.6664, 0.1677, 0.6153], ["N", 0.8324, 0.5003, 0.615], ["N", 0.9981, 0.8319, 0.6143], ["N", 0.9894, 0.3306, 0.6127], ["Ga", 0.1667, 0.6668, 0.57], ["Ga", 0.3329, 0.9998, 0.5699], ["Ga", 0.1668, 0.167, 0.5695], ["Ga", 0.3335, 0.5, 0.5702], ["Ga", 0.4986, 0.8333, 0.5696], ["Ga", 0.4997, 0.3336, 0.5702], ["Ga", 0.6666, 0.6659, 0.5698], ["Ga", 0.8338, 0.0001, 0.5698], ["Ga", 0.667, 0.167, 0.5705], ["Ga", 0.8336, 0.5, 0.5706], ["Ga", 0.9999, 0.8329, 0.5702], ["Ga", 0.9981, 0.3332, 0.5695], ["N", 0.0, 0.5, 0.5556], ["N", 0.1667, 0.8333, 0.5556], ["N", 0.0, 0.0, 0.5556], ["N", 0.1667, 0.3333, 0.5556], ["N", 0.3333, 0.6667, 0.5556], ["N", 0.3333, 0.1667, 0.5556], ["N", 0.5, 0.5, 0.5556], ["N", 0.6667, 0.8333, 0.5556], ["N", 0.5, 0.0, 0.5556], ["N", 0.6667, 0.3333, 0.5556], ["N", 0.8333, 0.6667, 0.5556], ["N", 0.8333, 0.1667, 0.5556], ["Ga", 0.0, 0.5, 0.5118], ["Ga", 0.1667, 0.8333, 0.5118], ["Ga", 0.0, 0.0, 0.5118], ["Ga", 0.1667, 0.3333, 0.5118], ["Ga", 0.3333, 0.6667, 0.5118], ["Ga", 0.3333, 0.1667, 0.5118], ["Ga", 0.5, 0.5, 0.5118], ["Ga", 0.6667, 0.8333, 0.5118], ["Ga", 0.5, 0.0, 0.5118], ["Ga", 0.6667, 0.3333, 0.5118], ["Ga", 0.8333, 0.6667, 0.5118], ["Ga", 0.8333, 0.1667, 0.5118], ["N", 0.1667, 0.6667, 0.4975], ["N", 0.3333, 1.0, 0.4975], ["N", 0.1667, 0.1667, 0.4975], ["N", 0.3333, 0.5, 0.4975], ["N", 0.5, 0.8333, 0.4975], ["N", 0.5, 0.3333, 0.4975], ["N", 0.6667, 0.6667, 0.4975], ["N", 0.8333, 1.0, 0.4975], ["N", 0.6667, 0.1667, 0.4975], ["N", 0.8333, 0.5, 0.4975], ["N", 0.0, 0.8333, 0.4975], ["N", 1.0, 0.3333, 0.4975], ["Ga", 0.1667, 0.6667, 0.4537], ["Ga", 0.3333, 1.0, 0.4537], ["Ga", 0.1667, 0.1667, 0.4537], ["Ga", 0.3333, 0.5, 0.4537], ["Ga", 0.5, 0.8333, 0.4537], ["Ga", 0.5, 0.3333, 0.4537], ["Ga", 0.6667, 0.6667, 0.4537], ["Ga", 0.8333, 1.0, 0.4537], ["Ga", 0.6667, 0.1667, 0.4537], ["Ga", 0.8333, 0.5, 0.4537], ["Ga", 0.0, 0.8333, 0.4537], ["Ga", 1.0, 0.3333, 0.4537], ["N", 0.0, 0.5, 0.4393], ["N", 0.1667, 0.8333, 0.4393], ["N", 0.0, 0.0, 0.4393], ["N", 0.1667, 0.3333, 0.4393], ["N", 0.3333, 0.6667, 0.4393], ["N", 0.3333, 0.1667, 0.4393], ["N", 0.5, 0.5, 0.4393], ["N", 0.6667, 0.8333, 0.4393], ["N", 0.5, 0.0, 0.4393], ["N", 0.6667, 0.3333, 0.4393], ["N", 0.8333, 0.6667, 0.4393], ["N", 0.8333, 0.1667, 0.4393], ["Ga", 0.0, 0.5, 0.3955], ["Ga", 0.1667, 0.8333, 0.3955], ["Ga", 0.0, 0.0, 0.3955], ["Ga", 0.1667, 0.3333, 0.3955], ["Ga", 0.3333, 0.6667, 0.3955], ["Ga", 0.3333, 0.1667, 0.3955], ["Ga", 0.5, 0.5, 0.3955], ["Ga", 0.6667, 0.8333, 0.3955], ["Ga", 0.5, 0.0, 0.3955], ["Ga", 0.6667, 0.3333, 0.3955], ["Ga", 0.8333, 0.6667, 0.3955], ["Ga", 0.8333, 0.1667, 0.3955], ["N", 0.1667, 0.6667, 0.3812], ["N", 0.3333, 1.0, 0.3812], ["N", 0.1667, 0.1667, 0.3812], ["N", 0.3333, 0.5, 0.3812], ["N", 0.5, 0.8333, 0.3812], ["N", 0.5, 0.3333, 0.3812], ["N", 0.6667, 0.6667, 0.3812], ["N", 0.8333, 1.0, 0.3812], ["N", 0.6667, 0.1667, 0.3812], ["N", 0.8333, 0.5, 0.3812], ["N", 0.0, 0.8333, 0.3812], ["N", 1.0, 0.3333, 0.3812], ["H", 0.3333, 1.0, 0.3584], ["H", 0.1667, 0.1667, 0.3584], ["H", 0.3333, 0.5, 0.3584], ["H", 0.5, 0.8333, 0.3584], ["H", 0.6667, 0.6667, 0.3584], ["H", 0.6667, 0.1667, 0.3584], ["H", 0.8333, 0.5, 0.3584], ["H", 0.0, 0.8333, 0.3584], ["H", 1.0, 0.3333, 0.3584], ["Ga", 0.9954, 0.4945, 0.0014], ["Ga", 0.163, 0.8341, 0.0039], ["Ga", 0.0015, 0.0029, 0.001], ["Ga", 0.1723, 0.338, 0.9958], ["Ga", 0.3324, 0.671, 0.9992], ["Ga", 0.3308, 0.1633, 0.9992], ["Ga", 0.5011, 0.5068, 0.0033], ["Ga", 0.6676, 0.8349, 0.0012], ["Ga", 0.5014, 0.0012, 0.0019], ["Ga", 0.6656, 0.3306, 0.9984], ["Ga", 0.8341, 0.6666, 0.9997], ["Ga", 0.8333, 0.1667, 0.0017], ["N", 0.1619, 0.6644, 0.0146], ["N", 0.3336, 0.0004, 0.0151], ["N", 0.1683, 0.1716, 0.0132], ["N", 0.3303, 0.5035, 0.0143], ["N", 0.4999, 0.8329, 0.0148], ["N", 0.4978, 0.3332, 0.0128], ["N", 0.6713, 0.6704, 0.0152], ["N", 0.8344, 0.0005, 0.0148], ["N", 0.6673, 0.1666, 0.0156], ["N", 0.8309, 0.4994, 0.0139], ["N", 0.9956, 0.8341, 0.0151], ["N", 0.0047, 0.3322, 0.0139], ["Ga", 0.1663, 0.6657, 0.0584], ["Ga", 0.334, 0.0008, 0.0587], ["Ga", 0.1674, 0.1685, 0.0575], ["Ga", 0.3315, 0.4999, 0.058], ["Ga", 0.4997, 0.8329, 0.0584], ["Ga", 0.4999, 0.3326, 0.0576], ["Ga", 0.668, 0.6676, 0.0588], ["Ga", 0.8336, 0.0002, 0.0586], ["Ga", 0.6671, 0.167, 0.0587], ["Ga", 0.8328, 0.4998, 0.058], ["Ga", 0.9986, 0.8332, 0.0588], ["Ga", 0.0017, 0.3331, 0.0579], ["N", 0.0, 0.5, 0.0725], ["N", 0.1667, 0.8333, 0.0725], ["N", 0.0, 0.0, 0.0725], ["N", 0.1667, 0.3333, 0.0725], ["N", 0.3333, 0.6667, 0.0725], ["N", 0.3333, 0.1667, 0.0725], ["N", 0.5, 0.5, 0.0725], ["N", 0.6667, 0.8333, 0.0725], ["N", 0.5, 0.0, 0.0725], ["N", 0.6667, 0.3333, 0.0725], ["N", 0.8333, 0.6667, 0.0725], ["N", 0.8333, 0.1667, 0.0725], ["Ga", 0.0, 0.5, 0.1163], ["Ga", 0.1667, 0.8333, 0.1163], ["Ga", 0.0, 0.0, 0.1163], ["Ga", 0.1667, 0.3333, 0.1163], ["Ga", 0.3333, 0.6667, 0.1163], ["Ga", 0.3333, 0.1667, 0.1163], ["Ga", 0.5, 0.5, 0.1163], ["Ga", 0.6667, 0.8333, 0.1163], ["Ga", 0.5, 0.0, 0.1163], ["Ga", 0.6667, 0.3333, 0.1163], ["Ga", 0.8333, 0.6667, 0.1163], ["Ga", 0.8333, 0.1667, 0.1163], ["N", 0.1667, 0.6667, 0.1306], ["N", 0.3333, 1.0, 0.1306], ["N", 0.1667, 0.1667, 0.1306], ["N", 0.3333, 0.5, 0.1306], ["N", 0.5, 0.8333, 0.1306], ["N", 0.5, 0.3333, 0.1306], ["N", 0.6667, 0.6667, 0.1306], ["N", 0.8333, 1.0, 0.1306], ["N", 0.6667, 0.1667, 0.1306], ["N", 0.8333, 0.5, 0.1306], ["N", 0.0, 0.8333, 0.1306], ["N", 1.0, 0.3333, 0.1306], ["Ga", 0.1667, 0.6667, 0.1744], ["Ga", 0.3333, 1.0, 0.1744], ["Ga", 0.1667, 0.1667, 0.1744], ["Ga", 0.3333, 0.5, 0.1744], ["Ga", 0.5, 0.8333, 0.1744], ["Ga", 0.5, 0.3333, 0.1744], ["Ga", 0.6667, 0.6667, 0.1744], ["Ga", 0.8333, 1.0, 0.1744], ["Ga", 0.6667, 0.1667, 0.1744], ["Ga", 0.8333, 0.5, 0.1744], ["Ga", 0.0, 0.8333, 0.1744], ["Ga", 1.0, 0.3333, 0.1744], ["N", 0.0, 0.5, 0.1887], ["N", 0.1667, 0.8333, 0.1887], ["N", 0.0, 0.0, 0.1887], ["N", 0.1667, 0.3333, 0.1887], ["N", 0.3333, 0.6667, 0.1887], ["N", 0.3333, 0.1667, 0.1887], ["N", 0.5, 0.5, 0.1887], ["N", 0.6667, 0.8333, 0.1887], ["N", 0.5, 0.0, 0.1887], ["N", 0.6667, 0.3333, 0.1887], ["N", 0.8333, 0.6667, 0.1887], ["N", 0.8333, 0.1667, 0.1887], ["Ga", 0.0, 0.5, 0.2326], ["Ga", 0.1667, 0.8333, 0.2326], ["Ga", 0.0, 0.0, 0.2326], ["Ga", 0.1667, 0.3333, 0.2326], ["Ga", 0.3333, 0.6667, 0.2326], ["Ga", 0.3333, 0.1667, 0.2326], ["Ga", 0.5, 0.5, 0.2326], ["Ga", 0.6667, 0.8333, 0.2326], ["Ga", 0.5, 0.0, 0.2326], ["Ga", 0.6667, 0.3333, 0.2326], ["Ga", 0.8333, 0.6667, 0.2326], ["Ga", 0.8333, 0.1667, 0.2326], ["N", 0.1667, 0.6667, 0.2469], ["N", 0.3333, 1.0, 0.2469], ["N", 0.1667, 0.1667, 0.2469], ["N", 0.3333, 0.5, 0.2469], ["N", 0.5, 0.8333, 0.2469], ["N", 0.5, 0.3333, 0.2469], ["N", 0.6667, 0.6667, 0.2469], ["N", 0.8333, 1.0, 0.2469], ["N", 0.6667, 0.1667, 0.2469], ["N", 0.8333, 0.5, 0.2469], ["N", 0.0, 0.8333, 0.2469], ["N", 1.0, 0.3333, 0.2469], ["H", 0.3333, 1.0, 0.2697], ["H", 0.1667, 0.1667, 0.2697], ["H", 0.3333, 0.5, 0.2697], ["H", 0.5, 0.8333, 0.2697], ["H", 0.6667, 0.6667, 0.2697], ["H", 0.6667, 0.1667, 0.2697], ["H", 0.8333, 0.5, 0.2697], ["H", 0.0, 0.8333, 0.2697], ["H", 1.0, 0.3333, 0.2697], ["Hf", 0.8604, 0.6694, 0.76], ["Hf", 0.5322, 0.6262, 0.864], ["Be", 0.5145, 0.265, 0.8845], ["O", 0.9666, 0.1294, 0.7418], ["Be", 0.1758, 0.0017, 0.6745], ["N", 0.6907, 0.6704, 0.7308], ["O", 0.3526, 0.9994, 0.7209], ["O", 0.9371, 0.0934, 0.8085], ["O", 0.9656, 0.8014, 0.7241], ["O", 0.675, 0.9978, 0.9082], ["N", 0.6725, 0.2984, 0.9577], ["O", 0.6974, 0.921, 0.7586], ["Hf", 0.65, 0.1273, 0.8782], ["Be", 0.3384, 0.2064, 0.9295], ["Be", 0.8174, 0.4202, 0.8943], ["Be", 0.8257, 0.3084, 0.9473], ["Hf", 0.8221, 0.1916, 0.8177], ["O", 0.3323, 0.4594, 0.8664], ["O", 0.5217, 0.538, 0.6707], ["O", 0.1363, 0.9365, 0.9124], ["Hf", 0.6634, 0.6736, 0.9341], ["N", 0.1736, 0.6719, 0.7197], ["Hf", 0.1219, 0.1134, 0.7961], ["N", 0.6586, 0.2216, 0.8317], ["Hf", 0.5158, 0.8458, 0.9355], ["O", 0.8281, 0.6671, 0.9564], ["Hf", 0.3364, 0.8308, 0.6931], ["O", 0.4928, 0.0074, 0.6702], ["Be", 0.3633, 0.35, 0.8487], ["O", 0.6725, 0.9855, 0.8158], ["O", 0.1432, 0.8419, 0.9622], ["N", 0.5403, 0.4854, 0.8326], ["Hf", 0.8516, 0.0158, 0.9357], ["O", 0.0916, 0.4535, 0.8173], ["Be", 0.4237, 0.3725, 0.8034], ["Be", 0.8768, 0.8586, 0.8711], ["O", 0.8452, 0.8362, 0.9098], ["O", 0.0411, 0.0205, 0.6697], ["N", 0.3878, 0.2165, 0.8624], ["O", 0.6411, 0.3394, 0.6711], ["O", 0.825, 0.9382, 0.7074], ["O", 0.5125, 0.6991, 0.9088], ["O", 0.3673, 0.5513, 0.7256], ["Be", 0.735, 0.5345, 0.8833], ["O", 0.4622, 0.8377, 0.7348], ["O", 0.2212, 0.1945, 0.9085], ["N", 0.1703, 0.8469, 0.6717], ["O", 0.9793, 0.4567, 0.9593], ["O", 0.9805, 0.8019, 0.8583], ["Be", 0.0084, 0.2818, 0.7541], ["O", 0.889, 0.2933, 0.7767], ["N", 0.8364, 0.5201, 0.7226], ["O", 0.6347, 0.5743, 0.8948], ["O", 0.8229, 0.1065, 0.6703], ["Be", 0.7405, 0.95, 0.6808], ["Hf", 0.786, 0.8739, 0.8073], ["O", 0.2475, 0.1484, 0.7594], ["N", 0.9734, 0.8871, 0.7887], ["O", 0.0091, 0.0032, 0.9582], ["O", 0.1628, 0.3541, 0.769], ["Hf", 0.1811, 0.0537, 0.8746], ["N", 0.8689, 0.2067, 0.8626], ["O", 0.0987, 0.4525, 0.8925], ["O", 0.7353, 0.4446, 0.7745], ["N", 0.5096, 0.3173, 0.7291], ["Hf", 0.5232, 0.6845, 0.7528], ["O", 0.0277, 0.526, 0.6701], ["N", 0.3168, 0.702, 0.9569], ["O", 0.4097, 0.7113, 0.8519], ["O", 0.5038, 0.999, 0.9597], ["Hf", 0.0771, 0.8233, 0.818], ["Hf", 0.0064, 0.1555, 0.6944], ["Hf", 0.1517, 0.5202, 0.9355], ["Hf", 0.1755, 0.492, 0.6974], ["O", 0.9895, 0.1898, 0.9096], ["O", 0.1931, 0.3073, 0.7099], ["Be", 0.2256, 0.7772, 0.9475], ["Hf", 0.4192, 0.1169, 0.7587], ["Hf", 0.476, 0.1692, 0.6912], ["N", 0.1354, 0.6874, 0.8436], ["N", 0.3762, 0.9465, 0.7893], ["N", 0.6762, 0.8488, 0.9578], ["N", 0.4824, 0.4858, 0.7736], ["Be", 0.4966, 0.6666, 0.6746], ["O", 0.0978, 0.3277, 0.6652], ["O", 0.6296, 0.8152, 0.6673], ["O", 0.9784, 0.3514, 0.723], ["O", 0.8396, 0.1674, 0.9597], ["O", 0.0554, 0.676, 0.7826], ["N", 0.2044, 0.0242, 0.8267], ["O", 0.7379, 0.8025, 0.8507], ["Be", 0.8314, 0.9939, 0.7401], ["O", 0.8269, 0.6535, 0.6711], ["O", 0.505, 0.5556, 0.963], ["Be", 0.5754, 0.3148, 0.9338], ["Hf", 0.3248, 0.3545, 0.7429], ["N", 0.3148, 0.6509, 0.7861], ["Be", 0.5802, 0.5902, 0.8021], ["O", 0.2936, 0.1188, 0.9585], ["Be", 0.9477, 0.1322, 0.8752], ["O", 0.5682, 0.7338, 0.8006], ["O", 0.1431, 0.6949, 0.9201], ["Be", 0.9496, 0.3035, 0.8928], ["N", 0.5298, 0.1713, 0.9103], ["Be", 0.1415, 0.2528, 0.9245], ["Be", 0.8293, 0.8002, 0.7137], ["O", 0.9904, 0.0285, 0.8671], ["Be", 0.5958, 0.9753, 0.7463], ["O", 0.4623, 0.3565, 0.9324], ["Be", 0.3851, 0.4277, 0.9469], ["O", 0.2716, 0.2971, 0.8178], ["Hf", 0.7997, 0.3365, 0.7425], ["N", 0.4915, 0.2641, 0.7936], ["N", 0.3435, 0.6609, 0.6716], ["O", 0.8323, 0.3107, 0.9112], ["Be", 0.199, 0.481, 0.7902], ["O", 0.7434, 0.6655, 0.7959], ["Hf", 0.2048, 0.5511, 0.8543], ["Hf", 0.4624, 0.8406, 0.8167], ["N", 0.3179, 0.1506, 0.6696], ["Hf", 0.0052, 0.67, 0.6955], ["Hf", 0.4277, 0.1092, 0.8279], ["Hf", 0.6631, 0.5103, 0.6996], ["Be", 0.0352, 0.5679, 0.8161], ["Be", 0.5686, 0.3928, 0.7645], ["N", 0.8918, 0.5845, 0.8929], ["O", 0.4745, 0.98, 0.8533], ["Hf", 0.6823, 0.4124, 0.821], ["Be", 0.9762, 0.6455, 0.8603], ["N", 0.2148, 0.3737, 0.9513], ["O", 0.6251, 0.1322, 0.7426], ["Hf", 0.9837, 0.7408, 0.9227], ["Hf", 0.2546, 0.7576, 0.7618], ["Be", 0.1526, 0.9896, 0.9478], ["O", 0.6762, 0.3785, 0.8755], ["O", 0.8872, 0.5384, 0.83], ["Be", 0.57, 0.1397, 0.9434]]}, "structure_after_r2scan": {"lattice_angstrom": [[9.567, 5.524, 0.0], [-9.567, 5.524, 0.0], [0.0, 0.0, 44.672]], "sites_fractional": [["Ga", 0.0016, 0.4988, 0.6289], ["Ga", 0.1687, 0.8319, 0.629], ["Ga", 0.0036, 0.0002, 0.6278], ["Ga", 0.1591, 0.3313, 0.6264], ["Ga", 0.3307, 0.6644, 0.6288], ["Ga", 0.3317, 0.1677, 0.628], ["Ga", 0.4992, 0.4983, 0.6287], ["Ga", 0.6616, 0.8291, 0.6256], ["Ga", 0.4975, 0.9994, 0.6274], ["Ga", 0.6662, 0.3348, 0.6287], ["Ga", 0.832, 0.6662, 0.6289], ["Ga", 0.832, 0.1613, 0.6293], ["N", 0.1663, 0.6652, 0.6135], ["N", 0.3326, 0.9998, 0.6128], ["N", 0.165, 0.1679, 0.6129], ["N", 0.3315, 0.497, 0.6141], ["N", 0.4968, 0.8329, 0.6129], ["N", 0.5003, 0.3344, 0.6138], ["N", 0.6662, 0.6644, 0.6134], ["N", 0.8336, 0.996, 0.614], ["N", 0.6675, 0.167, 0.6152], ["N", 0.8337, 0.4998, 0.6148], ["N", 0.9995, 0.8317, 0.6144], ["N", 0.9906, 0.3298, 0.6128], ["Ga", 0.1668, 0.6668, 0.5702], ["Ga", 0.333, 0.9996, 0.5699], ["Ga", 0.1668, 0.167, 0.5697], ["Ga", 0.3334, 0.4999, 0.5703], ["Ga", 0.4987, 0.8333, 0.5697], ["Ga", 0.4998, 0.3336, 0.5702], ["Ga", 0.6669, 0.6659, 0.5699], ["Ga", 0.834, 1.0, 0.57], ["Ga", 0.6671, 0.167, 0.5707], ["Ga", 0.8338, 0.5, 0.5707], ["Ga", 0.0001, 0.833, 0.5705], ["Ga", 0.9981, 0.3331, 0.5697], ["N", 0.0, 0.5, 0.5556], ["N", 0.1667, 0.8333, 0.5556], ["N", 0.0, 0.0, 0.5556], ["N", 0.1667, 0.3333, 0.5556], ["N", 0.3333, 0.6667, 0.5556], ["N", 0.3333, 0.1667, 0.5556], ["N", 0.5, 0.5, 0.5556], ["N", 0.6667, 0.8333, 0.5556], ["N", 0.5, 0.0, 0.5556], ["N", 0.6667, 0.3333, 0.5556], ["N", 0.8333, 0.6667, 0.5556], ["N", 0.8333, 0.1667, 0.5556], ["Ga", 0.0, 0.5, 0.5118], ["Ga", 0.1667, 0.8333, 0.5118], ["Ga", 0.0, 0.0, 0.5118], ["Ga", 0.1667, 0.3333, 0.5118], ["Ga", 0.3333, 0.6667, 0.5118], ["Ga", 0.3333, 0.1667, 0.5118], ["Ga", 0.5, 0.5, 0.5118], ["Ga", 0.6667, 0.8333, 0.5118], ["Ga", 0.5, 0.0, 0.5118], ["Ga", 0.6667, 0.3333, 0.5118], ["Ga", 0.8333, 0.6667, 0.5118], ["Ga", 0.8333, 0.1667, 0.5118], ["N", 0.1667, 0.6667, 0.4975], ["N", 0.3333, 1.0, 0.4975], ["N", 0.1667, 0.1667, 0.4975], ["N", 0.3333, 0.5, 0.4975], ["N", 0.5, 0.8333, 0.4975], ["N", 0.5, 0.3333, 0.4975], ["N", 0.6667, 0.6667, 0.4975], ["N", 0.8333, 1.0, 0.4975], ["N", 0.6667, 0.1667, 0.4975], ["N", 0.8333, 0.5, 0.4975], ["N", 0.0, 0.8333, 0.4975], ["N", 1.0, 0.3333, 0.4975], ["Ga", 0.1667, 0.6667, 0.4537], ["Ga", 0.3333, 1.0, 0.4537], ["Ga", 0.1667, 0.1667, 0.4537], ["Ga", 0.3333, 0.5, 0.4537], ["Ga", 0.5, 0.8333, 0.4537], ["Ga", 0.5, 0.3333, 0.4537], ["Ga", 0.6667, 0.6667, 0.4537], ["Ga", 0.8333, 1.0, 0.4537], ["Ga", 0.6667, 0.1667, 0.4537], ["Ga", 0.8333, 0.5, 0.4537], ["Ga", 0.0, 0.8333, 0.4537], ["Ga", 1.0, 0.3333, 0.4537], ["N", 0.0, 0.5, 0.4393], ["N", 0.1667, 0.8333, 0.4393], ["N", 0.0, 0.0, 0.4393], ["N", 0.1667, 0.3333, 0.4393], ["N", 0.3333, 0.6667, 0.4393], ["N", 0.3333, 0.1667, 0.4393], ["N", 0.5, 0.5, 0.4393], ["N", 0.6667, 0.8333, 0.4393], ["N", 0.5, 0.0, 0.4393], ["N", 0.6667, 0.3333, 0.4393], ["N", 0.8333, 0.6667, 0.4393], ["N", 0.8333, 0.1667, 0.4393], ["Ga", 0.0, 0.5, 0.3955], ["Ga", 0.1667, 0.8333, 0.3955], ["Ga", 0.0, 0.0, 0.3955], ["Ga", 0.1667, 0.3333, 0.3955], ["Ga", 0.3333, 0.6667, 0.3955], ["Ga", 0.3333, 0.1667, 0.3955], ["Ga", 0.5, 0.5, 0.3955], ["Ga", 0.6667, 0.8333, 0.3955], ["Ga", 0.5, 0.0, 0.3955], ["Ga", 0.6667, 0.3333, 0.3955], ["Ga", 0.8333, 0.6667, 0.3955], ["Ga", 0.8333, 0.1667, 0.3955], ["N", 0.1667, 0.6667, 0.3812], ["N", 0.3333, 1.0, 0.3812], ["N", 0.1667, 0.1667, 0.3812], ["N", 0.3333, 0.5, 0.3812], ["N", 0.5, 0.8333, 0.3812], ["N", 0.5, 0.3333, 0.3812], ["N", 0.6667, 0.6667, 0.3812], ["N", 0.8333, 1.0, 0.3812], ["N", 0.6667, 0.1667, 0.3812], ["N", 0.8333, 0.5, 0.3812], ["N", 0.0, 0.8333, 0.3812], ["N", 1.0, 0.3333, 0.3812], ["H", 0.3333, 1.0, 0.3584], ["H", 0.1667, 0.1667, 0.3584], ["H", 0.3333, 0.5, 0.3584], ["H", 0.5, 0.8333, 0.3584], ["H", 0.6667, 0.6667, 0.3584], ["H", 0.6667, 0.1667, 0.3584], ["H", 0.8333, 0.5, 0.3584], ["H", 0.0, 0.8333, 0.3584], ["H", 1.0, 0.3333, 0.3584], ["Ga", 0.997, 0.4949, 0.0012], ["Ga", 0.1643, 0.8341, 0.0036], ["Ga", 0.0028, 0.0031, 0.0006], ["Ga", 0.1742, 0.3389, 0.9953], ["Ga", 0.3345, 0.6717, 0.9986], ["Ga", 0.3319, 0.1636, 0.9991], ["Ga", 0.5027, 0.5074, 0.003], ["Ga", 0.6688, 0.8352, 0.0003], ["Ga", 0.5029, 0.0016, 0.0014], ["Ga", 0.6674, 0.3306, 0.9981], ["Ga", 0.8357, 0.6671, 0.9994], ["Ga", 0.835, 0.1672, 0.0014], ["N", 0.1635, 0.6647, 0.0145], ["N", 0.3352, 0.0006, 0.015], ["N", 0.1693, 0.1717, 0.0133], ["N", 0.3322, 0.504, 0.0142], ["N", 0.5017, 0.8338, 0.0147], ["N", 0.4994, 0.3338, 0.0128], ["N", 0.6732, 0.6711, 0.015], ["N", 0.8358, 0.0007, 0.0146], ["N", 0.6687, 0.1666, 0.0155], ["N", 0.8326, 0.5001, 0.0138], ["N", 0.9972, 0.8345, 0.0151], ["N", 0.0061, 0.3326, 0.014], ["Ga", 0.1665, 0.6657, 0.0582], ["Ga", 0.3343, 0.0009, 0.0585], ["Ga", 0.1673, 0.1686, 0.0573], ["Ga", 0.3315, 0.5, 0.0577], ["Ga", 0.4999, 0.833, 0.0581], ["Ga", 0.5, 0.3327, 0.0574], ["Ga", 0.6683, 0.6679, 0.0584], ["Ga", 0.8336, 0.0001, 0.0582], ["Ga", 0.6671, 0.1669, 0.0584], ["Ga", 0.8329, 0.4999, 0.0577], ["Ga", 0.9985, 0.8333, 0.0586], ["Ga", 0.0019, 0.333, 0.0577], ["N", 0.0, 0.5, 0.0725], ["N", 0.1667, 0.8333, 0.0725], ["N", 0.0, 0.0, 0.0725], ["N", 0.1667, 0.3333, 0.0725], ["N", 0.3333, 0.6667, 0.0725], ["N", 0.3333, 0.1667, 0.0725], ["N", 0.5, 0.5, 0.0725], ["N", 0.6667, 0.8333, 0.0725], ["N", 0.5, 0.0, 0.0725], ["N", 0.6667, 0.3333, 0.0725], ["N", 0.8333, 0.6667, 0.0725], ["N", 0.8333, 0.1667, 0.0725], ["Ga", 0.0, 0.5, 0.1163], ["Ga", 0.1667, 0.8333, 0.1163], ["Ga", 0.0, 0.0, 0.1163], ["Ga", 0.1667, 0.3333, 0.1163], ["Ga", 0.3333, 0.6667, 0.1163], ["Ga", 0.3333, 0.1667, 0.1163], ["Ga", 0.5, 0.5, 0.1163], ["Ga", 0.6667, 0.8333, 0.1163], ["Ga", 0.5, 0.0, 0.1163], ["Ga", 0.6667, 0.3333, 0.1163], ["Ga", 0.8333, 0.6667, 0.1163], ["Ga", 0.8333, 0.1667, 0.1163], ["N", 0.1667, 0.6667, 0.1306], ["N", 0.3333, 1.0, 0.1306], ["N", 0.1667, 0.1667, 0.1306], ["N", 0.3333, 0.5, 0.1306], ["N", 0.5, 0.8333, 0.1306], ["N", 0.5, 0.3333, 0.1306], ["N", 0.6667, 0.6667, 0.1306], ["N", 0.8333, 1.0, 0.1306], ["N", 0.6667, 0.1667, 0.1306], ["N", 0.8333, 0.5, 0.1306], ["N", 0.0, 0.8333, 0.1306], ["N", 1.0, 0.3333, 0.1306], ["Ga", 0.1667, 0.6667, 0.1744], ["Ga", 0.3333, 1.0, 0.1744], ["Ga", 0.1667, 0.1667, 0.1744], ["Ga", 0.3333, 0.5, 0.1744], ["Ga", 0.5, 0.8333, 0.1744], ["Ga", 0.5, 0.3333, 0.1744], ["Ga", 0.6667, 0.6667, 0.1744], ["Ga", 0.8333, 1.0, 0.1744], ["Ga", 0.6667, 0.1667, 0.1744], ["Ga", 0.8333, 0.5, 0.1744], ["Ga", 0.0, 0.8333, 0.1744], ["Ga", 1.0, 0.3333, 0.1744], ["N", 0.0, 0.5, 0.1887], ["N", 0.1667, 0.8333, 0.1887], ["N", 0.0, 0.0, 0.1887], ["N", 0.1667, 0.3333, 0.1887], ["N", 0.3333, 0.6667, 0.1887], ["N", 0.3333, 0.1667, 0.1887], ["N", 0.5, 0.5, 0.1887], ["N", 0.6667, 0.8333, 0.1887], ["N", 0.5, 0.0, 0.1887], ["N", 0.6667, 0.3333, 0.1887], ["N", 0.8333, 0.6667, 0.1887], ["N", 0.8333, 0.1667, 0.1887], ["Ga", 0.0, 0.5, 0.2326], ["Ga", 0.1667, 0.8333, 0.2326], ["Ga", 0.0, 0.0, 0.2326], ["Ga", 0.1667, 0.3333, 0.2326], ["Ga", 0.3333, 0.6667, 0.2326], ["Ga", 0.3333, 0.1667, 0.2326], ["Ga", 0.5, 0.5, 0.2326], ["Ga", 0.6667, 0.8333, 0.2326], ["Ga", 0.5, 0.0, 0.2326], ["Ga", 0.6667, 0.3333, 0.2326], ["Ga", 0.8333, 0.6667, 0.2326], ["Ga", 0.8333, 0.1667, 0.2326], ["N", 0.1667, 0.6667, 0.2469], ["N", 0.3333, 1.0, 0.2469], ["N", 0.1667, 0.1667, 0.2469], ["N", 0.3333, 0.5, 0.2469], ["N", 0.5, 0.8333, 0.2469], ["N", 0.5, 0.3333, 0.2469], ["N", 0.6667, 0.6667, 0.2469], ["N", 0.8333, 1.0, 0.2469], ["N", 0.6667, 0.1667, 0.2469], ["N", 0.8333, 0.5, 0.2469], ["N", 0.0, 0.8333, 0.2469], ["N", 1.0, 0.3333, 0.2469], ["H", 0.3333, 1.0, 0.2697], ["H", 0.1667, 0.1667, 0.2697], ["H", 0.3333, 0.5, 0.2697], ["H", 0.5, 0.8333, 0.2697], ["H", 0.6667, 0.6667, 0.2697], ["H", 0.6667, 0.1667, 0.2697], ["H", 0.8333, 0.5, 0.2697], ["H", 0.0, 0.8333, 0.2697], ["H", 1.0, 0.3333, 0.2697], ["Hf", 0.8642, 0.6679, 0.7602], ["Hf", 0.5354, 0.6243, 0.863], ["Be", 0.5177, 0.2655, 0.8848], ["O", 0.9698, 0.126, 0.7426], ["Be", 0.1772, 0.9994, 0.675], ["N", 0.6932, 0.6681, 0.7302], ["O", 0.3567, 0.9987, 0.7206], ["O", 0.9413, 0.0924, 0.8079], ["O", 0.9688, 0.8005, 0.7242], ["O", 0.6797, 0.9977, 0.9077], ["N", 0.6766, 0.2986, 0.9576], ["O", 0.7014, 0.9172, 0.7594], ["Hf", 0.658, 0.1321, 0.8774], ["Be", 0.3387, 0.2087, 0.93], ["Be", 0.8189, 0.419, 0.895], ["Be", 0.8296, 0.3079, 0.9472], ["Hf", 0.8299, 0.1927, 0.8173], ["O", 0.3368, 0.4571, 0.866], ["O", 0.5243, 0.5362, 0.6703], ["O", 0.1427, 0.9384, 0.9128], ["Hf", 0.6657, 0.6718, 0.9333], ["N", 0.1778, 0.6696, 0.7195], ["Hf", 0.1261, 0.1113, 0.7958], ["N", 0.6656, 0.2213, 0.8316], ["Hf", 0.5182, 0.8456, 0.9343], ["O", 0.8307, 0.6685, 0.9564], ["Hf", 0.3412, 0.8295, 0.6934], ["O", 0.4953, 0.0055, 0.6697], ["Be", 0.3692, 0.3492, 0.8482], ["O", 0.6777, 0.986, 0.8159], ["O", 0.1457, 0.8415, 0.9623], ["N", 0.5443, 0.4833, 0.8322], ["Hf", 0.8537, 0.0155, 0.9349], ["O", 0.0937, 0.4522, 0.8168], ["Be", 0.4275, 0.3688, 0.8029], ["Be", 0.8824, 0.8604, 0.8707], ["O", 0.848, 0.8368, 0.9097], ["O", 0.0435, 0.021, 0.6699], ["N", 0.3928, 0.2151, 0.8622], ["O", 0.6426, 0.3361, 0.6706], ["O", 0.8272, 0.9371, 0.7078], ["O", 0.5138, 0.6968, 0.9085], ["O", 0.3739, 0.549, 0.7247], ["Be", 0.7384, 0.5333, 0.8829], ["O", 0.4681, 0.8364, 0.7342], ["O", 0.2248, 0.1959, 0.9082], ["N", 0.1735, 0.8454, 0.6716], ["O", 0.9823, 0.4557, 0.9595], ["O", 0.9885, 0.8031, 0.86], ["Be", 0.0107, 0.2791, 0.754], ["O", 0.8941, 0.2944, 0.7762], ["N", 0.8396, 0.5179, 0.7224], ["O", 0.6386, 0.5741, 0.8941], ["O", 0.8239, 0.1047, 0.6702], ["Be", 0.7434, 0.9486, 0.6811], ["Hf", 0.788, 0.8731, 0.8067], ["O", 0.252, 0.1461, 0.7591], ["N", 0.9772, 0.8844, 0.789], ["O", 0.0106, 0.0026, 0.9582], ["O", 0.1654, 0.3527, 0.7683], ["Hf", 0.1865, 0.0527, 0.8745], ["N", 0.8767, 0.2099, 0.8623], ["O", 0.1032, 0.4517, 0.8927], ["O", 0.7403, 0.4437, 0.7745], ["N", 0.5152, 0.3155, 0.729], ["Hf", 0.525, 0.6801, 0.753], ["O", 0.0302, 0.5249, 0.67], ["N", 0.3192, 0.702, 0.9568], ["O", 0.4111, 0.7089, 0.8518], ["O", 0.5078, 0.9989, 0.9596], ["Hf", 0.0778, 0.8208, 0.8186], ["Hf", 0.0069, 0.1561, 0.6951], ["Hf", 0.1537, 0.5206, 0.9353], ["Hf", 0.1795, 0.4896, 0.6975], ["O", 0.9923, 0.189, 0.9094], ["O", 0.1952, 0.3044, 0.7098], ["Be", 0.2277, 0.7766, 0.9473], ["Hf", 0.4231, 0.1141, 0.7585], ["Hf", 0.4784, 0.1669, 0.6909], ["N", 0.1374, 0.6833, 0.844], ["N", 0.3824, 0.9448, 0.7891], ["N", 0.6771, 0.848, 0.9572], ["N", 0.485, 0.483, 0.7734], ["Be", 0.4996, 0.6643, 0.675], ["O", 0.0999, 0.326, 0.6651], ["O", 0.6328, 0.8136, 0.6674], ["O", 0.9779, 0.3422, 0.722], ["O", 0.843, 0.1671, 0.9598], ["O", 0.0591, 0.6734, 0.7831], ["N", 0.2084, 0.0217, 0.8268], ["O", 0.7442, 0.803, 0.8506], ["Be", 0.8351, 0.9902, 0.7407], ["O", 0.83, 0.6517, 0.6709], ["O", 0.5087, 0.5557, 0.9629], ["Be", 0.5765, 0.3104, 0.9336], ["Hf", 0.3292, 0.3523, 0.7425], ["N", 0.3189, 0.6474, 0.7849], ["Be", 0.5826, 0.588, 0.8019], ["O", 0.2947, 0.1197, 0.9588], ["Be", 0.9551, 0.1342, 0.8744], ["O", 0.5687, 0.7302, 0.802], ["O", 0.1462, 0.6956, 0.9199], ["Be", 0.9544, 0.3031, 0.8929], ["N", 0.5348, 0.1709, 0.9102], ["Be", 0.1443, 0.2535, 0.9238], ["Be", 0.8323, 0.7987, 0.7138], ["O", 0.9969, 0.0301, 0.8667], ["Be", 0.6, 0.9722, 0.7466], ["O", 0.466, 0.3563, 0.9323], ["Be", 0.3896, 0.4292, 0.9465], ["O", 0.2761, 0.2939, 0.8173], ["Hf", 0.8022, 0.3335, 0.7421], ["N", 0.4956, 0.2618, 0.7934], ["N", 0.3463, 0.6599, 0.6714], ["O", 0.8362, 0.3093, 0.9112], ["Be", 0.2009, 0.4784, 0.7897], ["O", 0.7441, 0.6665, 0.7947], ["Hf", 0.2068, 0.5487, 0.854], ["Hf", 0.4694, 0.842, 0.8174], ["N", 0.3203, 0.1475, 0.6693], ["Hf", 0.009, 0.668, 0.6958], ["Hf", 0.4318, 0.1081, 0.8275], ["Hf", 0.6666, 0.5087, 0.6996], ["Be", 0.0388, 0.5682, 0.8162], ["Be", 0.5729, 0.3902, 0.7646], ["N", 0.8944, 0.5828, 0.8932], ["O", 0.4812, 0.981, 0.8532], ["Hf", 0.6873, 0.4112, 0.8209], ["Be", 0.9807, 0.6439, 0.8607], ["N", 0.2182, 0.3738, 0.9513], ["O", 0.6295, 0.128, 0.7428], ["Hf", 0.9863, 0.7426, 0.9221], ["Hf", 0.2575, 0.7558, 0.7622], ["Be", 0.1556, 0.9886, 0.948], ["O", 0.6796, 0.3771, 0.8755], ["O", 0.8901, 0.543, 0.83], ["Be", 0.5757, 0.139, 0.943]]}, "definitions": "The barrier for holes is the channel's valence edge less the insulator's, and that for electrons is the insulator's conduction edge less the channel's. By our own rule, the glass's valence edge passes over one filled level for every 20 anions, which in oxides usually puts it 0.2 to 0.7 eV under the highest, and with nitrogen can put it further. Its conduction edge passes over up to as many empty levels that are spread over fewer than ten atoms.", "run_times": ["r²SCAN and HSE06 on the channel's crystal (4 atoms): 11 s on 16 vCPUs (Intel Xeon).", "melt, quench and vibrations of the glass with PET-MAD, 6 runs (120 atoms): 2,384 to 2,789 s each on 4 vCPUs (AMD EPYC).", "r²SCAN relaxation of the glass in the DFT code, 6 runs (120 atoms): 161 to 2,088 s each on 16 vCPUs (AMD EPYC, Intel Xeon).", "levels of the glass in the DFT code, once with HSE06 and twice with dielectric-dependent PBE0, 6 runs (120 atoms): 482 to 999 s each on 16 vCPUs (AMD EPYC, Intel Xeon).", "melt and quench of the insulator on the channel with PET-MAD, 10 runs (305 atoms): 638 to 2,749 s each on 16 vCPUs (AMD EPYC, Intel Xeon).", "r²SCAN relaxation of the stack in the DFT code, 10 runs (395 atoms): 361 to 945 s each on 16 vCPUs (AMD EPYC, Intel Xeon)."]}